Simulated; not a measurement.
{"formula": "SrSe", "space_group": "Fm-3m", "property": "the optical frequencies, with the atoms that move in each", "method": {"name": "lattice dynamics at Γ, starting from the crystal as relaxed in RPBE", "program": "our DFT code", "run_in": "RPBE", "as_run": ["Our DFT code calculated the vibrations at Γ by perturbation theory in RPBE, for the relaxed crystal."], "in_general": "The harmonic frequencies at the zone centre of the primitive cell are calculated in the ground state's own method and magnetic order, for a metal or an insulator. They leave out the longitudinal shift, anharmonicity and the rest of the zone, so they can't show that a crystal is stable. Against 15 or more crystals' measurements, r²SCAN's and HSE06's highest frequency was typically 2 or 3% off, more if soft. Our DFT code gives the force constants, or VASP the forces on displaced atoms, from which our own scripts take them. The scripts impose the crystal's symmetry and the acoustic sum rule, and find the modes."}, "notes": ["Our DFT code calculated the vibrations at Γ by perturbation theory in RPBE, for the relaxed crystal."], "values": {"lowest_optical_vibration_at_Γ_in_cm⁻¹": 117, "highest_vibration_at_Γ_without_the_longitudinal_shift_in_cm⁻¹": 117}, "structure": {"cell": {"a": 6.383}, "sites": [["Sr", "4a", 0, 0, 0], ["Se", "4b", 0.5, 0.5, 0.5]], "relaxed_in": "RPBE", "starting_structure": "a measured one from the Crystallography Open Database"}, "notes_on_the_results": {"notes": ["Optical vibrations at Γ in cm⁻¹: 117 (×3). Its kinetic energy is 53% Se and 47% Sr. In a polar crystal these are the transverse frequencies.", "Each element's frequency in cm⁻¹, if one of its atoms moved in every primitive cell, all in step, with the other atoms held, as a root mean square over sites and directions: Sr 81 and Se 85. The root mean square of all the frequencies at Γ, with the three acoustic ones as zero, is 83 cm⁻¹."]}, "run_times": {"this_calculation": ["Our DFT code, RPBE DFPT Γ-point phonons with their ground state (2 atoms, 6×6×6 k-mesh): 13 s on 4 vCPUs (Intel Xeon)."]}}